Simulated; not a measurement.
{"formula": "BaBS3", "space_group": "P1", "property": "large polarons", "method": {"name": "r²SCAN+rVV10, by Fröhlich's model and Feynman's solution of it, from the band masses, the Born charges and the vibrations at Γ, with the response to a field in r²SCAN", "program": "dft", "known_error": "In our tests on six simple semiconductors and halides, the electrons' coupling lay within 20% of the value that follows from measurements in five (listed by Devreese, arXiv:cond-mat/0004497) and was half of it in CuCl (whose measured phonon we took from memory), and holes, edges of d or f bands and compounds of Pb, Bi or Po weren't tested."}, "notes": ["Masses are in electron masses, at the polar phonons' energy from each band edge, and α is the Fröhlich coupling. The model leaves out short-range forces, which can trap a carrier whatever its α.", "Here k is in the reciprocal vectors of the cell that is given.", "The remaining notes are on the crystal's structure and ground state.", "The gap in r²SCAN+rVV10 is typically 20 to 30% too narrow, by our tests."], "values": {"electron_frohlich_coupling": 3.35, "electron_polaron_binding_meV": 78, "electron_polaron_mass_m_e": 2.6, "hole_frohlich_coupling": 4.08, "hole_polaron_binding_meV": 98, "hole_polaron_mass_m_e": 6.1, "mean_longitudinal_polar_phonon_meV": 22}, "structure": {"cell": {"a": 4.38, "b": 6.617, "c": 9.372, "alpha": 70.56, "beta": 78.41, "gamma": 89.7}, "sites": [["Ba", "1a", 0, 0, 0], ["Ba", "1a", 0.2081, 0.6814, 0.5655], ["B", "1a", 0.2783, 0.3272, 0.232], ["B", "1a", 0.5497, 0.592, 0.8777], ["S", "1a", 0.3848, 0.5874, 0.0752], ["S", "1a", 0.42, 0.0743, 0.2376], ["S", "1a", 0.5927, 0.3672, 0.8095], ["S", "1a", 0.638, 0.8687, 0.751], ["S", "1a", 0.8134, 0.6377, 0.3421], ["S", "1a", 0.9913, 0.3358, 0.3994]], "relaxed_in": "r²SCAN+rVV10", "starting_structure": "a calculated one from the Alexandria database"}, "ground_state": {"method": "r²SCAN+rVV10", "program": "dft", "energy_above_hull_meV_per_atom": 55, "magnetic_order": "none"}, "notes_on_the_results": {"notes": ["ε∞ is 4.43 and ε₀ is 8.79, and 1/ε∞ − 1/ε₀, as a mean over directions, is 0.113. The longitudinal polar modes that screen most lie between 11 and 54 meV. One mean stands for them only roughly.", "Electrons, at the zone-boundary point k = (0.5, 0, 0): the conductivity mass is 1.2, and α uses ⟨√m⟩² = 1.3. Summed over the polar modes, α is 3.35, and with a mean phonon of 22 meV the length √(ħ/2mω) is 11.7 Å. The polaron is bound by 77.6 meV, and its mass is 2.6.", "Holes, at the zone-boundary point k = (0.5, 0, 0.5): the conductivity mass is 1.8, and α uses ⟨√m⟩² = 2.0. Summed over the polar modes, α is 4.08, and with a mean phonon of 23 meV the length √(ħ/2mω) is 9.1 Å. The polaron is bound by 98.1 meV, and its mass is 6.1. With the band's anisotropy, the coupling adds to the polaron's mass, to first order, as α = 5.05 would in a round band. By direction and band, the masses run from about 0.94 to 6.6 or more, so one mass stands for them only roughly. At the zone-boundary point k = (0.5, 0, 0) the valence bands are within 0.05 eV of this edge, which a parabola with that conductivity mass wouldn't be, so the holes' values are rough.", "Each band within 0.12 eV of an edge is calculated out to 0.4 Å⁻¹ from it, and interpolated smoothly between the calculated directions. The conductivity mass is from the carriers' mean squared speed in those bands, by Boltzmann's weights. Their kT is set to two fifths of the phonons' energy, so that a parabolic band's current would be carried at that energy.", "For the coupling and the range of masses, a band is taken as a parabola in each direction, which understates α and the polaron's mass where it flattens further out. Where it doesn't reach the phonons' energy, the parabola is fitted where it comes nearest to that, and is rough. In the coupling, a split-off band counts by its Boltzmann factor at 300 K, or is left out if it's over 0.04 eV away and flat in some direction. A polaron's mass is the conductivity mass times the factor that Feynman's whole solution gives for the ellipsoid that best fits its band."]}, "run_times": {"this_property": ["r²SCAN+rVV10 finite-difference Γ-point phonons with their ground state (10 atoms, 72 k-points): 9 s on one H100 GPU.", "r²SCAN DFPT permittivity and Born charges with their ground state (10 atoms, 72 k-points, further k-points of its own for the field's response): 17 s on 16 vCPUs (AMD EPYC).", "r²SCAN+rVV10 single point with band energies, 2 runs (10 atoms, 36 k-points, bands at 189 k-points): 11 to 14 s each on 16 vCPUs (AMD EPYC).", "Together these used 11 vCPU-minutes and 9 s of an H100."]}}